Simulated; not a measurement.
{"formula": "SrCaHgP2", "space_group": "Cmc2_1", "property": "relaxed structure and formation energy", "method": {"name": "r²SCAN+rVV10", "program": "our DFT code"}, "notes": ["A learned potential took the relaxation's first steps, and DFT finished it. No distortion of lower symmetry was looked for, except any that an order of spins or orbitals brings, so the crystal may be unstable against one.", "The values with spin–orbit coupling rest on a further run, with no atom moved. All the others leave it out. In our tests on six compounds, our DFT code and VASP differed by 0.01 eV per atom on average in the coupling's effect on the formation energy.", "The hull is built from a list of measured and predicted phases of these elements, in the same method. Most of those were relaxed by a learned potential and then loosely by DFT, which in a few left the potential's cell as it was.", "A label such as P1 counts that element's sites, in the structure's order.", "Our list of phases has no other structure of this formula, so none was compared.", "Without spin–orbit coupling, a narrow gap in r²SCAN+rVV10 of a compound of Sb, Te, Hg or Tl can be too wide as well as too narrow."], "values": {"formation_energy_eV_per_atom": -1.035, "energy_above_hull_meV_per_atom": 0, "cohesive_energy_eV_per_atom": 3.43, "band_gap_eV": 0.84, "gap_is_direct": true, "least_direct_gap_eV": 0.84, "density_g_per_cm3": 5.3, "volume_Å3_per_atom": 24.46, "magnetic_order": "none", "formation_energy_with_spin_orbit_eV_per_atom": -1.053, "band_gap_with_spin_orbit_eV": 0.85, "least_direct_gap_with_spin_orbit_eV": 0.85, "dimensions_of_bonding": 3, "is_polar": true, "nearest_neighbours_Å": {"Hg–P": 2.59, "Ca–P": 2.85, "Sr–P": 3.04}, "neighbours": {"Sr": "6 P (5 at 3.04 to 3.23 and 1 at 3.68 Å), 3 Hg (1 at 3.54 and 2 at 3.57 Å) and 1 Ca at 3.60 Å [SrP₆ octahedron, uneven bonds, angles 81 to 100°]", "Ca": "5 P (1 at 2.85, 2 at 2.95 and 2 at 2.96 Å) and 2 Hg at 3.23 Å", "Hg": "4 P (2 at 2.59, 1 at 2.67 and 1 at 2.82 Å) and 2 Ca at 3.23 Å [HgP₄ tetrahedron, angles 92 to 116°]", "P1": "2 Hg at 2.59 Å (110° apart), 1 Ca at 2.85 Å and 4 Sr (2 at 3.04, 1 at 3.23 and 1 at 3.68 Å)", "P2": "2 Hg at 2.67 and 2.82 Å, 4 Ca (2 at 2.95 and 2 at 2.96 Å) and 2 Sr at 3.16 Å"}, "shortest_distances_of_other_pairs_Å": {"Ca–Ca": 3.55}, "lowest_mixture_of_other_formulas": [{"formula": "SrCaP2", "space_group": "P-62m", "share_of_atoms": 0.4, "formation_energy_eV_per_atom": -1.277, "structure_is_from": "OQMD"}, {"formula": "SrHg8", "space_group": "I4/mmm", "share_of_atoms": 0.225, "formation_energy_eV_per_atom": -0.241, "structure_is_from": "OQMD"}, {"formula": "CaP", "space_group": "P-62m", "share_of_atoms": 0.2, "formation_energy_eV_per_atom": -1.288, "structure_is_from": "the Materials Project"}, {"formula": "Sr3P4", "space_group": "Fdd2", "share_of_atoms": 0.175, "formation_energy_eV_per_atom": -1.16, "structure_is_from": "the Materials Project"}], "energy_above_that_mixture_meV_per_atom": -10}, "structure": {"cell": {"a": 4.248, "b": 16.792, "c": 6.859}, "sites": [["Sr", "4a", 0, 0.198, 0], ["Ca", "4a", 0, 0.0277, 0.3199], ["Hg", "4a", 0, 0.3989, 0.1561], ["P", "4a", 0, 0.1735, 0.5334], ["P", "4a", 0, 0.4407, 0.5315]], "relaxed_in": "r²SCAN+rVV10", "before_relaxation": {"source": "a calculated one from the Open Quantum Materials Database", "space_group": "Cmc2_1", "cell": {"a": 4.283, "b": 16.882, "c": 6.978}, "sites": [["Sr", "4a", 0, 0.1986, 0], ["Ca", "4a", 0, 0.0291, 0.3301], ["Hg", "4a", 0, 0.4003, 0.165], ["P", "4a", 0, 0.174, 0.5447], ["P", "4a", 0, 0.4404, 0.5409]]}}, "notes_on_the_results": {"notes": ["Through its 6 P, Sr shares a face with 1 Ca, edges with 6 Sr, 1 Ca and 3 Hg, and corners with 2 Sr (Sr–P–Sr 166°), 7 Ca and 6 Hg. Through its 5 P, Ca shares a face with 1 Sr, edges with 1 Sr, 4 Ca and 4 Hg, and corners with 7 Sr, 4 Ca (Ca–P–Ca 139°) and 2 Hg. Through its 4 P, Hg shares edges with 3 Sr and 4 Ca, and corners with 6 Sr, 2 Ca and 4 Hg (Hg–P–Hg 110 to 123°).", "The formation energy is relative to fcc Sr (ferromagnetic in r²SCAN+rVV10, unlike the real metal; the moments lower that metal by about 8 meV per Sr atom), fcc Ca, solid Hg and black P (measured enthalpies usually start from red P or else from white P, which lies higher).", "No moments survive from a start with parallel spins.", "The band gap is direct, at Γ."], "on_the_method": {"known_error": "On compounds with a large volume per atom in our tests, it missed measured formation enthalpies by 0.06 eV per atom and volumes by 1.7% on average. Its competing phases and elements may have used any of our builds. Put on one zero, their energies agreed within 0.13 meV per atom in nine of ten, but about one magnetic run in fifty ended in another state."}}, "run_times": {"relaxation_and_ground_state": ["The learned potential PET-MAD, first guess at the structure, which DFT may not use (10 atoms): 17 s on 4 vCPUs (AMD EPYC).", "Our DFT code, r²SCAN+rVV10 single point, 4 runs (10 atoms): from 13 s (48 k-points) to 40 s (192 k-points) on 4 vCPUs (Intel Xeon), summing to 2.0 min.", "Our DFT code, r²SCAN+rVV10 relaxation (10 atoms, 120 k-points, 5 steps): 16 s on 16 vCPUs (Intel Xeon).", "Our DFT code, r²SCAN+rVV10 single point with band energies (10 atoms, 135 k-points, bands at 98 k-points): 19 s on 16 vCPUs (Intel Xeon).", "Our DFT code, r²SCAN+rVV10 single point with band energies (10 atoms, 135 k-points, bands at 4 k-points): 20 s on 4 vCPUs (Intel Xeon).", "Our DFT code, r²SCAN+rVV10+SOC single point with band energies (10 atoms, 48 k-points, bands at 9 k-points): 21 s on 16 vCPUs (Intel Xeon).", "Together these used 26 vCPU-minutes."]}}